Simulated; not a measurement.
{"formula": "ScPt2Ga2", "space_group": "P2_1/m", "property": "relaxed structure and formation energy", "method": {"name": "r²SCAN", "program": "our DFT code", "known_error": "On alloys and other crystals with few anions or none in our tests, it missed measured formation enthalpies by 0.05 eV per atom and volumes by 1.5% on average. Its competing phases and elements may have used any of our builds. Put on one zero, their energies agreed within 0.13 meV per atom in nine of ten, but about one magnetic run in fifty ended in another state."}, "notes": ["A learned potential took the relaxation's first steps, and DFT finished it. No distortion of lower symmetry was looked for, except any that an order of spins or orbitals brings, so the crystal may be unstable against one.", "The values with spin–orbit coupling rest on a further run, with no atom moved. All the others leave it out. In our tests on six compounds, our DFT code and VASP differed by 0.01 eV per atom on average in the coupling's effect on the formation energy.", "The hull is built from a list of measured and predicted phases of these elements, in the same method. Most of those were relaxed by a learned potential and then loosely by DFT, which in a few left the potential's cell as it was.", "In our tests the cohesive energies of 22 transition metals missed by 0.4 eV per atom on average, and a compound carries its elements' errors in proportion.", "The states at the Fermi level are averaged over about 0.1 eV.", "A label such as Pt1 counts that element's sites, in the structure's order.", "The formation energy is relative to hcp Sc (ferromagnetic in r²SCAN, unlike the real metal; the moments lower that metal by about 40 meV per Sc atom), fcc Pt and α-Ga.", "Our list of phases has no other structure of this formula, so none was compared."], "structure": {"cell": {"a": 4.887, "b": 4.416, "c": 8.293, "beta": 103.57}, "sites": [["Sc", "2e", 0.1372, 0.25, 0.2805], ["Pt", "2e", 0.1106, 0.25, 0.9098], ["Pt", "2e", 0.6789, 0.25, 0.5032], ["Ga", "2e", 0.2322, 0.25, 0.6348], ["Ga", "2e", 0.6335, 0.25, 0.9585]], "relaxed_in": "r²SCAN", "before_relaxation": {"source": "a calculated one from the Alexandria database", "space_group": "P2_1/m", "cell": {"a": 4.941, "b": 4.472, "c": 8.303, "beta": 104.12}, "sites": [["Sc", "2e", 0.1385, 0.25, 0.2797], ["Pt", "2e", 0.1106, 0.25, 0.9108], ["Pt", "2e", 0.682, 0.25, 0.5084], ["Ga", "2e", 0.2336, 0.25, 0.6341], ["Ga", "2e", 0.6325, 0.25, 0.9558]]}}, "values": {"formation_energy_eV_per_atom": -0.944, "energy_above_hull_meV_per_atom": 80, "cohesive_energy_eV_per_atom": 5.16, "band_gap_eV": 0.0, "states_at_fermi_level_per_eV_per_atom": 0.32, "unenhanced_sommerfeld_coefficient_mJ_per_K2_per_mol_of_atoms": 0.75, "density_g_per_cm3": 10.97, "volume_Å3_per_atom": 17.4, "magnetic_order": "none", "formation_energy_with_spin_orbit_eV_per_atom": -0.925, "band_gap_with_spin_orbit_eV": 0.0, "states_at_fermi_level_with_spin_orbit_per_eV_per_atom": 0.31, "dimensions_of_bonding": 3, "is_polar": false, "nearest_neighbours_Å": {"Pt–Ga": 2.46, "Sc–Pt": 2.82}, "neighbours": {"Sc": "7 Pt at 2.82 to 3.22 Å and 6 Ga at 2.87 to 3.33 Å", "Pt1": "5 Ga (1 at 2.46, 2 at 2.49 and 2 at 2.64 Å), 3 Sc (2 at 2.82 and 1 at 3.05 Å) and 2 Pt at 3.01 Å", "Pt2": "4 Ga (2 at 2.57, 1 at 2.66 and 1 at 2.67 Å), 2 Pt at 2.81 Å and 4 Sc (3 at 2.85 and 1 at 3.22 Å)", "Ga1": "5 Pt at 2.49 to 2.67 Å, 3 Sc (1 at 2.87 and 2 at 3.04 Å) and 1 Ga at 2.93 Å", "Ga2": "4 Pt (1 at 2.46, 1 at 2.49 and 2 at 2.64 Å), 3 Ga (2 at 2.73 and 1 at 2.93 Å) and 3 Sc (1 at 3.18 and 2 at 3.33 Å)"}, "lowest_mixture_of_other_formulas": [{"formula": "Sc4Pt7Ga6", "space_group": "Im-3m", "share_of_atoms": 0.85, "formation_energy_eV_per_atom": -1.093, "structure_is_from": "Alexandria"}, {"formula": "PtGa2", "space_group": "Fm-3m", "share_of_atoms": 0.15, "formation_energy_eV_per_atom": -0.63, "structure_is_from": "the Materials Project"}], "energy_above_that_mixture_meV_per_atom": 80}, "notes_on_the_results": {"notes": ["No lower state came from starting with parallel or opposed spins."]}, "run_times": {"relaxation_and_ground_state": ["The learned potential PET-MAD, first guess at the structure, which DFT may not use (10 atoms): 10 s on 4 vCPUs (AMD EPYC).", "Our DFT code, r²SCAN single point, 3 runs (10 atoms): from 8 s (60 k-points, spin-polarised) to 13 s (192 k-points, light settings) on 4 vCPUs (AMD EPYC), summing to 33 s.", "Our DFT code, r²SCAN single point, 9 runs: from 7 s (10 atoms, 196 k-points, spin-polarised, light settings) to 23 s (20 atoms, 96 k-points, spin-polarised, light settings) on 16 vCPUs (AMD EPYC), summing to 2.2 min.", "Our DFT code, r²SCAN relaxation (10 atoms, 240 k-points, 8 steps): 21 s on 16 vCPUs (AMD EPYC).", "Our DFT code, r²SCAN single point with band energies (10 atoms, 270 k-points, bands at 372 k-points): 12 s on 16 vCPUs (AMD EPYC).", "Our DFT code, r²SCAN single point with density of states (10 atoms, 120 k-points, 960-point k-mesh for the density of states): 14 s on 16 vCPUs (AMD EPYC).", "Our DFT code, r²SCAN+SOC single point with density of states (10 atoms, 120 k-points, 960-point k-mesh for the density of states): 45 s on 16 vCPUs (AMD EPYC).", "Together these used 63 vCPU-minutes."]}}